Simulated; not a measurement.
{"formula": "TiNb2Rh", "space_group": "P4mm", "property": "relaxed structure and formation energy", "method": {"name": "r²SCAN", "program": "dft", "known_error": "On alloys and other crystals with few anions or none in our tests, it missed measured formation enthalpies by 0.05 eV per atom and volumes by 1.5% on average. Its competing phases and elements may have used any of our builds. Put on one zero, their energies agreed within 0.13 meV per atom in nine of ten, but about one magnetic run in fifty ended in another state."}, "notes": ["A learned potential took the relaxation's first steps, and DFT finished it. No distortion of lower symmetry was looked for, except any that an order of spins or orbitals brings, so the crystal may be unstable against one.", "The hull is built from a list of measured and predicted phases of these elements, in the same method. Most of those were relaxed by a learned potential and then loosely by DFT, which in a few left the potential's cell as it was.", "In our tests the cohesive energies of 22 transition metals missed by 0.4 eV per atom on average, and a compound carries its elements' errors in proportion.", "The states at the Fermi level are averaged over about 0.1 eV.", "A label such as Nb1 counts that element's sites, in the structure's order.", "The formation energy is relative to ω-Ti (lower in r²SCAN than its usual form), bcc Nb and fcc Rh.", "Our list of phases has no other structure of this formula, so none was compared."], "structure": {"cell": {"a": 3.199, "c": 6.435}, "sites": [["Ti", "1a", 0, 0, 0], ["Nb", "1a", 0, 0, 0.49], ["Nb", "1b", 0.5, 0.5, 0.7487], ["Rh", "1b", 0.5, 0.5, 0.2423]], "relaxed_in": "r²SCAN", "before_relaxation": {"source": "a calculated one from the Alexandria database", "space_group": "P4mm", "cell": {"a": 3.221, "c": 6.458}, "sites": [["Ti", "1a", 0, 0, 0], ["Nb", "1a", 0, 0, 0.4911], ["Nb", "1b", 0.5, 0.5, 0.75], ["Rh", "1b", 0.5, 0.5, 0.2415]]}}, "values": {"formation_energy_eV_per_atom": -0.341, "energy_above_hull_meV_per_atom": 83, "cohesive_energy_eV_per_atom": 6.09, "band_gap_eV": 0.0, "states_at_fermi_level_per_eV_per_atom": 0.65, "unenhanced_sommerfeld_coefficient_mJ_per_K2_per_mol_of_atoms": 1.54, "density_g_per_cm3": 8.48, "volume_Å3_per_atom": 16.47, "magnetic_order": "none", "dimensions_of_bonding": 3, "is_polar": true, "nearest_neighbours_Å": {"Ti–Rh": 2.75, "Nb–Rh": 2.77, "Ti–Nb": 2.78}, "neighbours": {"Ti": "4 Rh at 2.75 Å, 6 Nb (4 at 2.78, 1 at 3.15 and 1 at 3.28 Å) and 4 Ti at 3.20 Å", "Nb1": "4 Rh at 2.77 Å, 8 Nb (4 at 2.81 and 4 at 3.20 Å) and 2 Ti at 3.15 and 3.28 Å", "Nb2": "4 Ti at 2.78 Å, 8 Nb (4 at 2.81 and 4 at 3.20 Å) and 2 Rh at 3.18 and 3.26 Å", "Rh": "4 Ti at 2.75 Å, 6 Nb (4 at 2.77, 1 at 3.18 and 1 at 3.26 Å) and 4 Rh at 3.20 Å"}, "lowest_mixture_of_other_formulas": [{"formula": "Nb8Rh", "space_group": "I4/mmm", "share_of_atoms": 0.525, "formation_energy_eV_per_atom": -0.157, "structure_is_from": "OQMD"}, {"formula": "Ti6NbRh5", "space_group": "Immm", "share_of_atoms": 0.4, "formation_energy_eV_per_atom": -0.727, "structure_is_from": "Alexandria"}, {"formula": "Ti2Rh", "space_group": "I4/mmm", "share_of_atoms": 0.075, "formation_energy_eV_per_atom": -0.667, "structure_is_from": "the Materials Project"}], "energy_above_that_mixture_meV_per_atom": 83}, "notes_on_the_results": {"notes": ["No lower state came from starting with parallel or opposed spins."]}, "run_times": {"relaxation_and_ground_state": ["The learned potential PET-MAD, first guess at the structure, which DFT may not use (4 atoms): 15 s on 4 vCPUs (Intel Xeon).", "r²SCAN single point, 10 runs: from 7 s (4 atoms, 512 k-points, light settings) to 23 s (8 atoms, 256 k-points, spin-polarised, light settings) on 4 vCPUs, summing to 2.3 min.", "r²SCAN relaxation (4 atoms, 512 k-points, 6 steps): 19 s on 4 vCPUs (Intel Xeon).", "r²SCAN relaxation (4 atoms, 3,150 k-points, 5 steps): 14 s on 16 vCPUs (AMD EPYC).", "r²SCAN single point with band energies (4 atoms, 648 k-points, bands at 288 k-points): 15 s on 4 vCPUs (Intel Xeon).", "Together these used 16 vCPU-minutes."]}}